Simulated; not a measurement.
{"formula": "Cu3VS4", "space_group": "P-43m", "property": "the phonon spectrum, its stability, and the vibrational entropy and zero-point energy", "method": {"name": "harmonic phonons, starting from the crystal as relaxed in r²SCAN", "program": "dft", "settings": {"functional": "PBEsol"}, "run_in": "PBEsol", "as_run": ["The crystal was first relaxed again in that method, from 19.43 to 18.80 Å³ per atom.", "The LO–TO splitting is from Born charges and ε∞ found by perturbation theory with PBEsol."], "by_quantity": ["standard entropy: PBEsol, harmonic, at 298 K, on the crystal relaxed again in that", "heat capacity: PBEsol, harmonic, at constant volume, at 298 K, on the crystal relaxed again in that", "highest phonon at Γ without LO–TO splitting: PBEsol, harmonic, on the crystal relaxed again in that"], "in_general": "Force constants come from frozen waves, after relaxing the crystal again if the functional is another, and the LO–TO splitting from Born charges. Anharmonicity is left out, so a structure that heat keeps stable can have imaginary modes. Soft modes depend strongly on the cell, and therefore on the functional. Nine in ten simple crystals' entropies lie within 6% of measured ones (76 tests; CRC Handbook; Robie and Hemingway, 1995). The DFT code gives the forces and Born charges. Our own scripts find the force constants and frequencies at the calculated wavevectors. phonopy interpolates between them, and the scripts sum over its modes."}, "notes": ["Dispersion: every mode's frequency in cm⁻¹ along three lines from Γ, in the reciprocal axes of the conventional cell, up to the wave that doubles the primitive cell. A point with * is interpolated. At ζ = 0 the modes have the field of a long wave along that line."], "structure": {"cell": {"a": 5.377}, "sites": [["Cu", "3c", 0, 0.5, 0.5], ["V", "1b", 0.5, 0.5, 0.5], ["S", "4e", 0.2634, 0.2634, 0.2634]], "relaxed_in": "r²SCAN", "starting_structure": "a measured one from the Crystallography Open Database"}, "values": {"has_no_imaginary_phonon_by_PBEsol": true, "lowest_optical_phonon_at_Γ_(negative_if_imaginary)_by_PBEsol_in_cm⁻¹": 95, "highest_phonon_at_Γ_without_the_LO_shift_by_PBEsol_in_cm⁻¹": 451, "lowest_phonon_among_the_waves_that_double_the_cell_(negative_if_imaginary)_by_PBEsol_in_cm⁻¹": 48, "most_imaginary_phonon_(negative_or_0_if_there_is_none)_by_PBEsol_in_cm⁻¹": 0, "top_of_the_phonon_spectrum_by_PBEsol_in_cm⁻¹": 460, "mean_phonon_frequency_by_PBEsol_in_cm⁻¹": 240, "ratio_of_the_lowest_phonon_gap's_upper_edge_to_its_lower_(1_if_there_is_no_gap)_by_PBEsol": 1.3, "zero-point_energy_by_PBEsol_in_meV_per_atom": 44.7, "vibrational_entropy_at_298_K_by_PBEsol_in_J/(K·mol_of_atoms)": 27.1, "harmonic_heat_capacity_at_298_K_by_PBEsol_in_J/(K·mol_of_atoms)": 21.9}, "notes_on_the_results": {"notes": ["Harmonic phonons with PBEsol, by frozen waves at 6 distinct wavevectors, interpolated by phonopy from a superlattice that is at least 18 Å across. The crystal was first relaxed again in that method, from 19.43 to 18.80 Å³ per atom. The calculation is without spin, as the crystal had no moments in r²SCAN. The LO–TO splitting is from Born charges and ε∞ found by perturbation theory with PBEsol.", "Structure in PBEsol: {\"group\": \"P-43m\", \"cell\": {\"a\": 5.318}, \"sites\": [[\"Cu\", \"3c\", 0, 0.5, 0.5], [\"V\", \"1b\", 0.5, 0.5, 0.5], [\"S\", \"4e\", 0.261, 0.261, 0.261]]} Neighbours: Cu has 4 S at 2.27 Å and 2 V at 2.66 Å [CuS₄ tetrahedron, angles 105 to 112°]. V has 4 S at 2.20 Å and 6 Cu at 2.66 Å [VS₄ tetrahedron]. S has 1 V at 2.20 Å and 3 Cu at 2.27 Å. The shortest Cu–Cu distance is 3.76 Å.", "Stability: no mode is imaginary at the wavevectors that were calculated, and the interpolation finds none between them, though it can miss a weak instability to a uniform strain.", "At Γ the optical modes are at 95 (×3), 166 (×3), 220 (×3), 280 (×3), 299 (×3), 315 (×2), 391 and 451 (×3) cm⁻¹. That is without the field of a longitudinal wave, with which the highest is 457 cm⁻¹. The whole spectrum's top is 460 cm⁻¹.", "On the zone's boundary, where a wave doubles the cell, the lowest mode at each point is 48 cm⁻¹ at M, 49 cm⁻¹ at X and 55 cm⁻¹ at R. The softest has 73% of its kinetic energy on Cu and 27% on S. Cu moves furthest.", "Branches, with each element's share of their kinetic energy: 6 from 0 to 120 cm⁻¹ (71% Cu, 24% S); 6 from 156 to 221 cm⁻¹ (59% Cu, 23% S, 18% V); 3 from 271 to 287 cm⁻¹ (79% S, 21% Cu); 5 from 294 to 315 cm⁻¹ (89% S, 10% Cu); 1 from 391 to 393 cm⁻¹ (99% S); 3 from 451 to 460 cm⁻¹ (52% V, 46% S). The widest gap between them spans 76 cm⁻¹. The lowest gap runs from 120 to 156 cm⁻¹, and the frequency of its upper edge is 1.30 times that of its lower edge.", "The mean frequency is 240 cm⁻¹. By element it is 152 for Cu, 324 for V and 286 for S. At 298 K the root-mean-square displacement along one axis is 0.109 Å for Cu, 0.076 Å for V and 0.095 Å for S.", "The zero-point energy is 44.7 meV per atom, and the vibrational free energy, with it, is 4 meV per atom at 298 K, −109 at 600 K and −316 at 1000 K. At 298 K the entropy is 27.1 and the heat capacity at constant volume 21.9 J/(K·mol of atoms), which is 88% of 3R. These leave out anharmonicity and thermal expansion.", "Along (ζ, 0, 0), ζ = 0: 0 (×3), 95 (×3), 166 (×3), 220 (×2), 221, 280 (×3), 299 (×2), 300, 315 (×2), 391, 451 (×2), 457; ζ = 1/8*: 17 (×2), 39, 94 (×2), 96, 166 (×2), 167, 220 (×2), 220, 279 (×2), 281, 300 (×2), 300, 314, 314, 391, 451 (×2), 457; ζ = 1/4*: 33 (×2), 73, 92 (×2), 98, 164 (×2), 170, 217, 219 (×2), 278 (×2), 283, 301, 301 (×2), 311, 312, 391, 451 (×2), 455; ζ = 3/8*: 45 (×2), 90 (×2), 95, 100, 163 (×2), 175, 212, 219 (×2), 277 (×2), 286, 302, 303 (×2), 308, 309, 391, 451 (×2), 453; ζ = 1/2: 49 (×2), 88 (×2), 101, 102, 163 (×2), 178, 209, 219 (×2), 276 (×2), 287, 303 (×2), 304, 306, 308, 392, 451 (×2), 452.", "Along (ζ, ζ, 0), ζ = 0: as above; ζ = 1/8*: 25, 35, 48, 93, 94, 97, 165, 165, 168, 218, 220, 220, 279, 280, 280, 300, 300, 301, 313 (×2), 391, 451, 451, 457; ζ = 1/4: 50, 60, 83, 89, 94, 100, 163, 164, 174, 214, 218, 220, 275, 281, 281, 302, 303, 304, 309, 310, 391, 451, 452, 456; ζ = 3/8*: 57, 70, 89, 93, 102, 106, 160, 163, 184, 210, 213, 221, 272, 283, 283, 301, 302, 306, 309, 309, 392, 453, 454, 455; ζ = 1/2: 48, 82, 89 (×2), 110 (×2), 158, 163, 191, 208 (×2), 221, 271, 284 (×2), 300, 300, 307, 310 (×2), 392, 454 (×2), 456.", "Along (ζ, ζ, ζ), ζ = 0: as above; ζ = 1/8*: 38 (×2), 57, 91, 96 (×2), 165 (×2), 168, 218 (×2), 221, 279 (×2), 280, 301 (×2), 301, 312 (×2), 391, 451 (×2), 457; ζ = 1/4*: 62 (×2), 80, 97, 100 (×2), 162 (×2), 178, 215 (×2), 220, 278 (×2), 279, 301 (×2), 306, 310 (×2), 392, 453 (×2), 457; ζ = 3/8*: 61 (×2), 64, 112 (×2), 116, 158 (×2), 194, 212 (×2), 217, 278 (×2), 279, 296 (×2), 312, 313 (×2), 392, 457 (×2), 459; ζ = 1/2: 55 (×3), 120 (×3), 156 (×2), 206, 211 (×3), 279 (×3), 294 (×2), 315 (×3), 393, 460 (×3)."]}, "run_times": {"this_calculation": ["PBEsol single point, 18 runs: from 2 s (8 atoms, 54 k-points) to 44 s (16 atoms, 64 k-points) on 4 vCPUs, summing to 6.5 min.", "PBEsol single point, 14 runs (32 atoms, 32 k-points): 13 to 38 s each on 16 vCPUs, summing to 5.0 min.", "PBEsol relaxation (8 atoms, 54 k-points, 5 steps): 7 s on 4 vCPUs (AMD EPYC).", "PBEsol single point with band energies, 3 runs (8 atoms, 54 k-points): from 4 s (bands at 7 k-points) to 8 s (bands at 27 k-points) on 4 vCPUs, summing to 17 s.", "PBEsol DFPT permittivity and Born charges with their ground state (8 atoms, 128 k-points, 128-point k-mesh for the field's response in a reduced basis): 94 s on 4 vCPUs (Intel Xeon).", "phonopy, phonon spectrum and thermal properties from given force constants (8 atoms): 2 s on 4 vCPUs (Intel Xeon).", "phonopy, phonon dispersion from given force constants (8 atoms): 1 s on 4 vCPUs (Intel Xeon).", "Together these used 1.9 vCPU-hours."]}}